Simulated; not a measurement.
{"formula": "Mn(BH4)2", "space_group": "I4_1/acd", "property": "magnetocrystalline anisotropy and orbital moments", "method": {"name": "r²SCAN with spin–orbit coupling, in the projected form, by second variation, without the spins' canting", "program": "dft", "known_error": "On insulators with first-row d³ or high-spin d⁵ ions in our tests, it missed the measured anisotropy by up to 0.35 meV per magnetic atom. On eight of those in the DFT code, second variation missed by up to 0.13 meV, which was half of that crystal's measured value, and gave the wrong sign for one with a tiny anisotropy. r²SCAN has no unique form for spins that can tilt. On 60 random magnets with small cells, in the DFT code but with older PAW data and coarser k-meshes, the spin–orbit part in its multicollinear form, which we trust less, differed from the projected form's by a median of 21%, and had the other sign for 6."}, "notes": ["In the calculated order, spins are opposed in all of the Mn–Mn pairs at 4.88 Å and in none at 5.33 Å. The real crystal's pattern can be another.", "The anisotropy is for 0 K, and includes the dipolar energy.", "The remaining notes are on the crystal's structure and ground state.", "The measured crystal that matches it was made under high pressure, and may be only metastable at normal pressure.", "r²SCAN can choose the wrong magnetic order, or give one to a crystal that really has none."], "caution": "Some of these results are doubtful; see the notes after them.", "values": {"anisotropy_constant_MJ_per_m3": -0.033, "anisotropy_energy_meV_per_magnetic_atom": -0.018, "easy_plane_at_right_angles_to": "c", "direction_is_clear_of_the_known_error": false}, "structure": {"origin_choice": 2, "cell": {"a": 7.534, "c": 12.436}, "sites": [["Mn", "8b", 0, 0.25, 0.125], ["B", "16e", 0.0352, 0, 0.25], ["H", "32g", 0.0611, 0.0038, 0.8294], ["H", "32g", 0.1197, 0.1184, 0.9954]], "relaxed_in": "r²SCAN", "starting_structure": "a measured one from the Crystallography Open Database"}, "ground_state": {"method": "r²SCAN", "program": "dft", "energy_above_hull_meV_per_atom": 2, "magnetic_order": "antiferromagnetic"}, "notes_on_the_results": {"notes": ["Spin–orbit coupling is added to the collinear state by second variation. In r²SCAN the spin moments within atomic spheres are Mn ±4.01 μB. Without spin–orbit coupling, and on a rough k-mesh, the gap is about 3.5 eV.", "The spins come out lying in the plane at right angles to c. Along c they cost 0.0184 meV per magnetic atom more, so K = −0.0333 MJ/m³, to within about 0.0011 from the k-points and their smearing. K is less than semilocal functionals usually miss by in an insulator, so which direction is easier isn't settled.", "In meV per magnetic atom, the energy along a less that along c is made of +0.0044 from spin–orbit coupling in second variation and −0.0227 from the dipolar fields between the atoms (without a sample's shape). Half the change in each element's spin–orbit energy is Mn +0.0044, B +0.0000, H +0.0000. That splits what two elements cause together equally between them, and would add up to the first part if second order were exact.", "Orbital moments projected on orthogonalised (Löwdin) atomic orbitals are all under 0.002 μB.", "The dipolar part is summed over the spin density of the run without spin–orbit coupling. It leaves out each atom's field on itself, taking an atom to be all the points that lie nearest to it. With touching spheres as the atoms, it would be −0.0206 meV per magnetic atom, in place of −0.0227.", "In its projected form, r²SCAN sees the spin density only along the direction that is being tested, so a tilt of the spins away from that direction has no exchange field. Symmetry lets the spins cant when they lie along some of these directions. The projected form leaves out the energy of that canting, which can exceed the whole anisotropy, and reverse its sign. Second variation in the multicollinear form, which includes canting but can also give an ion a false anisotropy, above all one of spin ½, would make the whole energy along a less that along c −0.0134 meV per magnetic atom, in place of −0.0184.", "The finest k-mesh has 216 points, with a smearing of 0.05 eV. The directions are compared by their free energies at that smearing. The PAW data and the cutoff, of 561 eV, are the defaults of the DFT code.", "The remaining notes are on the crystal's structure and ground state.", "Its volume ends 6% smaller than in the measured structure from which it began, which is beyond the usual error.", "Without a U, the gap in r²SCAN of a compound with moments on an open d shell can be several times too narrow."]}, "run_times": {"this_property": ["r²SCAN single point (44 atoms, 3×3×3 k-mesh, spin-polarised): 33 s on 4 vCPUs (Intel Xeon).", "NumPy and SciPy, dipolar sum over the spin density: 81 s on 4 vCPUs (Intel Xeon).", "r²SCAN single point with force-theorem magnetic anisotropy, continued from the converged state, 2 runs (44 atoms, 3×3×3 k-mesh, 6×6×6 k-mesh for the non-self-consistent bands, spin-polarised): 4.3 to 5.5 min each on 4 vCPUs (Intel Xeon).", "Together these used 47 vCPU-minutes."]}}